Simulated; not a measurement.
{"formula": "Cd4ZnSe5", "space_group": "R3m", "property": "self-trapping of a carrier as a small polaron", "of": {"carrier": "hole"}, "method": {"name": "r²SCAN+rVV10 supercell at one k-point, searched from several distortions in PBEsol, with the carrier's self-interaction avoided by taking its energy from an orbital of the distorted, neutral cell and its forces from a run with a twentieth of it, and corrected for the cell's size", "program": "VASP 6.6.1, with our DFT code for the permittivities, and pydefect 0.10.1 for the correction", "known_error": "In 34 cases in oxides and halides, of which only three were free holes, it agreed with measurement on whether a carrier traps itself."}, "notes": ["Only a few of the crystal's bonds and sites were distorted, so a trap elsewhere isn't ruled out."], "caution": "The crystal's structure or ground state is in some doubt; see the notes after the results.", "values": {"trapping_energy_eV": 0.0}, "structure": {"cell": {"a": 4.24, "c": 52.336}, "sites": [["Cd", "3a", 0, 0, 0], ["Cd", "3a", 0, 0, 0.1965], ["Cd", "3a", 0, 0, 0.4018], ["Cd", "3a", 0, 0, 0.5983], ["Zn", "3a", 0, 0, 0.7986], ["Se", "3a", 0, 0, 0.0503], ["Se", "3a", 0, 0, 0.2468], ["Se", "3a", 0, 0, 0.4523], ["Se", "3a", 0, 0, 0.6485], ["Se", "3a", 0, 0, 0.8452]], "relaxed_in": "r²SCAN+rVV10", "starting_structure": "a calculated one from the Alexandria database"}, "ground_state": {"method": "r²SCAN+rVV10", "program": "our DFT code", "energy_above_hull_meV_per_atom": 18, "magnetic_order": "none"}, "notes_on_the_results": {"notes": ["The supercell has 70 atoms, and its images lie 11.2 Å apart. In that cell, at one mean-value k-point, away from Γ, VASP relaxed five starting distortions with PBEsol, in which none bound the hole, and then the likeliest that hadn't stayed localised with r²SCAN+rVV10. In r²SCAN+rVV10, at that k-point, the undistorted cell's highest filled orbital is 81% on Se and 18% on Cd, counting only what lies within spheres about the atoms.", "No self-trapped hole was found. Held on a pair of Se that were 4.24 Å apart, it costs 0.6 eV more than a free one in PBEsol. From the likeliest other starting structure it spread too far to count as localised in both functionals, even when the forces that it exerts on the atoms were artificially increased. So the trapping energy is given as 0. A large polaron, wider than the cell, isn't ruled out.", "A starting distortion around a single atom was calculated for Se, and for no other element. A lower state may have been missed, since the starting structures covered three of the five sites of Se. The valence-band top is mixed with Cd's 4d levels, which r²SCAN+rVV10 puts too high. That favours a free hole, so a hole that would trap itself may have been missed.", "The remaining notes are on the crystal's structure and ground state.", "At its size, the gap in r²SCAN+rVV10 is typically 20 to 40% too narrow, by our tests, and can be under half the real one."]}, "run_times": {"this_property": ["Our DFT code, r²SCAN single point, 2 runs (10 atoms): 15 s (49 k-points) and 31 s (169 k-points) on 4 vCPUs (AMD EPYC).", "Our DFT code, r²SCAN single point with band energies, 2 runs (10 atoms, 49 k-points): 15 s (bands at 3 k-points) and 25 s (bands at 28 k-points) on 4 vCPUs (AMD EPYC).", "Our DFT code, r²SCAN DFPT Γ-point phonons, permittivity and Born charges with their ground state (10 atoms, 100 k-points, 200-point k-mesh for the density and further k-points of its own for the field's response): 6.9 min on 4 vCPUs (Intel Xeon Platinum 8488C).", "pydefect, finite-size charge corrections, 4 runs: 2 to 5 s each on 4 vCPUs (AMD EPYC), summing to 12 s."]}}